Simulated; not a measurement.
{"formula": "YGe", "space_group": "I4_1/amd", "property": "surface energy and work function", "of": {"face": "(1 0 3)", "termination": "Y, with Y at 0.59 Å and 2 Ge at 1.19 Å beneath it as cut"}, "method": {"name": "r²SCAN on a slab", "program": "dft", "known_error": "In our r²SCAN tests on four faces of Fe and Ni, work functions were 0.25 to 1.0 eV too low, and Fe's mean surface energy matched measurement; other magnets' are untested."}, "notes": ["The slab was started in the crystal's magnetic order, and no other was tried at the face.", "The surface stress is rough: in our test on one face of a metal, it went from 0.8 to 1.9 N/m with the mesh and the thickness.", "The cut breaks 23.5 Y–Ge (2.97 to 3.17 Å), 5.9 Y–Y (3.62 Å) and 2.0 Ge–Ge (2.76 Å) bonds per nm², for the two new faces together.", "The slab is bare and stoichiometric. A learned potential (PET-OMat) chose its cut and starting positions, from which r²SCAN relaxed it. A reconstruction may have been missed, and no other thickness was tried."], "caution": "The crystal's structure or ground state is in some doubt; see the notes after the results.", "values": {"surface_energy_J_per_m2": 1.31, "work_function_eV": 3.1, "tensile_surface_stress_averaged_over_directions_N_per_m": 1.1, "outer_atoms_move_out_from_slab_middle_A": {"Y": -0.15}}, "structure": {"origin_choice": 2, "cell": {"a": 4.117, "c": 21.561}, "sites": [["Y", "8e", 0, 0.25, 0.0691], ["Ge", "8e", 0, 0.25, 0.2073]], "relaxed_in": "r²SCAN", "starting_structure": "a calculated one from the Alexandria database", "slab": {"atoms": 24, "thickness_A": 10.7, "surface_cell": {"a": 4.12, "b": 12.59, "gamma": 99.4}}}, "ground_state": {"method": "r²SCAN", "program": "dft", "energy_above_hull_meV_per_atom": 29, "magnetic_order": "ferromagnetic", "kind_of_order_is_decided_in_this_method": false}, "notes_on_the_results": {"notes": ["The remaining notes are on the crystal's structure and ground state.", "The crystal lies 29 meV per atom above another structure of this formula, one from the Materials Project in space group Cmcm.", "The magnetic order is undecided, since the lowest states are too close to rank with confidence. DFT often gives a metal weak moments that the real one lacks, so this one's may not be real."]}, "run_times": {"this_property": ["The learned potential PET-OMat, first guess at the structure, which DFT may not use (8 atoms): 14 s on 4 vCPUs (AMD EPYC).", "The learned potential PET-OMat, screening and relaxations of candidate slabs, 3 runs (at most 96 atoms): from 44 s (1 face) to 2.5 min (13 faces) on 16 vCPUs (AMD EPYC), summing to 3.9 min.", "r²SCAN relaxation in a fixed cell, 4 runs (spin-polarised, cell with vacuum): from 11 s (8 atoms, 81 k-points, 4 steps) to 6.5 min (24 atoms, 27 k-points, 15 steps) on 16 vCPUs, summing to 9.6 min.", "r²SCAN single point (8 atoms, 196 k-points, cell with vacuum): 30 s on 4 vCPUs (AMD EPYC).", "r²SCAN single point, 6 runs: from 26 s (8 atoms, 1,372 k-points) to 10 min (24 atoms, 70 k-points, spin-polarised, cell with vacuum) on 16 vCPUs, summing to 21 min.", "Together these used 9.2 vCPU-hours.", "These runs were for 3 cuts of its faces together."]}}